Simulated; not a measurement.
{"formula": "CaY3Ti4O12", "space_group": "P1", "property": "band gap and magnetic moments under pressure", "method": {"name": "r²SCAN+U (U = 1.4 eV on Ti), from cells of slightly less and more volume with the shape and atoms relaxed, at 0 K", "program": "dft", "known_error": "In our tests of r²SCAN on nine mostly stiff crystals without moments, the gap's dE/d ln V was on average 1.0 eV from the measured one and its dE/dP 7 meV per GPa, though a soft crystal's error per GPa can be many times that, and those tests say nothing of a magnet's slopes."}, "notes": ["The remaining notes are on the crystal's structure and ground state.", "r²SCAN+U can choose the wrong magnetic order, or give one to a crystal that really has none.", "A U can give moments to a compound with one d electron that really has none, as it does the metal SrVO₃, and VO₂, whose ions really pair.", "With a U, an order of the d orbitals can distort a crystal far more than it really does."], "caution": "Some of these results are doubtful; see the notes after them.", "values": {"gap_slope_with_pressure_meV_per_GPa": -19.4, "gap_slope_with_log_volume_eV": 3.5, "least_direct_gap_slope_with_log_volume_eV": null, "log_moment_slope_with_log_volume": 0.43, "hydrostatic_bulk_modulus_GPa": 181}, "structure": {"cell": {"a": 5.355, "b": 5.631, "c": 7.667, "alpha": 89.85, "beta": 89.94, "gamma": 89.98}, "sites": [["Ca", "1a", 0, 0, 0], ["Y", "1a", 0.4662, 0.5074, 0.9986], ["Y", "1a", 0.5052, 0.3702, 0.5043], ["Y", "1a", 0.968, 0.8672, 0.5053], ["Ti", "1a", 0.4833, 0.9393, 0.7532], ["Ti", "1a", 0.4843, 0.9397, 0.249], ["Ti", "1a", 0.9883, 0.4352, 0.7537], ["Ti", "1a", 0.9877, 0.4359, 0.2501], ["O", "1a", 0.0998, 0.4756, 0.4961], ["O", "1a", 0.1874, 0.7451, 0.8003], ["O", "1a", 0.1966, 0.7422, 0.1983], ["O", "1a", 0.2998, 0.2571, 0.7993], ["O", "1a", 0.3094, 0.2428, 0.1979], ["O", "1a", 0.3671, 0.9809, 0.495], ["O", "1a", 0.5866, 0.8998, 0.0111], ["O", "1a", 0.6792, 0.6468, 0.3174], ["O", "1a", 0.6844, 0.6281, 0.6989], ["O", "1a", 0.7817, 0.1301, 0.3178], ["O", "1a", 0.7869, 0.1276, 0.6937], ["O", "1a", 0.8704, 0.4063, 0.0095]], "relaxed_in": "r²SCAN+U (U = 1.4 eV on Ti)", "starting_structure": "a calculated one from the Materials Project"}, "ground_state": {"method": "r²SCAN+U", "program": "dft", "energy_above_hull_meV_per_atom": 0, "band_gap_eV": 0.88, "magnetic_order": "ferrimagnetic", "kind_of_order_is_decided_in_this_method": false}, "notes_on_the_results": {"notes": ["With 2% less and more volume (steps of 0.02 in ln V), and the shape and atoms relaxed, in the same magnetic order, the pressure changes by +3.79 and −3.45 GPa, which is a bulk modulus of 181 GPa. Each 1% of volume changes a by 0.33%, b by 0.26% and c by 0.40%, and the angles too.", "The r²SCAN+U gap changes by −69 meV when squeezed and by +71 meV when stretched, so dE/d ln V is 3.50 eV and dE/dP is −19.4 meV per GPa.", "The least direct gap changes by −69 meV when squeezed and by +56 meV when stretched. Those make no single slope. The squeezed side alone gives a dE/d ln V of 3.46 eV and the stretched side 2.79, and neither counts as a result.", "The integral of the spin density's size, which is 0.15 μB per atom, changes by −0.82% when squeezed and by +0.88% when stretched, so d ln m/d ln V is 0.43. The net moment doesn't change.", "The remaining notes are on the crystal's structure and ground state.", "The crystal's relaxation began in space group Pm with 20 atoms in the primitive cell, and didn't keep that symmetry.", "Against the structure on which the magnetic orders were first compared, the lowest one's relaxation shifts atoms by up to 0.09 Å."]}, "run_times": {"this_property": ["r²SCAN+U relaxation in a fixed cell, 9 runs (20 atoms, 180 k-points, spin-polarised): from 1.9 min (4 steps) to 4.7 min (7 steps) on 16 vCPUs (AMD EPYC), summing to 33 min.", "r²SCAN+U single point with band energies, 3 runs (20 atoms, 180 k-points, spin-polarised): from 49 s (bands at 66 k-points) to 60 s (bands at 64 k-points) on 16 vCPUs (AMD EPYC), summing to 2.8 min.", "Together these used 9.6 vCPU-hours."]}}